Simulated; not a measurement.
{"material": "amorphous SiO₂/largely crystalline HfO₂ with an oxide layer of 75% Ba and 25% Nb", "family": "dipole layers between amorphous silica and largely crystalline hafnia", "design": {"dopant": "Nb", "codopant": "Ba", "share": 75}, "added_cations_1e14_per_cm2": {"Ba": 5.44, "Nb": 1.81}, "method": "Learned potentials made this structure. NEP89 quenched the two films, and PET-MAD relaxed them, and then, with every mass set to 25 u, melted the middle of the stack at 5000 K, held it at 3200 K for 4.5 ps, cooled it to 1400 K in 9 ps and then to 100 K, and relaxed it. r²SCAN at 500 eV (PAW, Γ point, dipole correction) then relaxed it for up to 12 steps, towards 0.12 eV/Å. Atoms tagged 0 stayed where the potentials put them, and those tagged 2 moved as one body. The undoped stacks' and crystalline oxides' values were calculated beforehand in the DFT code, with the same PAW files. A threshold shift is the vacuum step of a blank, which is the same stack with a layer of HfO₂, less this stack's.", "check_against_measurements": "This method missed its check: for six elements, differences between mean shifts were 0.32 V off, where 0.25 was allowed and predicting no change gives 0.44. That supports a large change's direction, and not its size. The other quantities are unchecked. No measured shift was compared for Ba. No measured shift was compared for Nb.", "limits": "There is no silicon channel, gate metal or fixed charge, and the layer was put at the interface by hand. The potentials have no explicit long-range electrostatics. PET-MAD's energies favour large dipoles more than r²SCAN's do, so it probably exaggerates differences between layers. The slab's free faces can set its gap. The melt's height is fixed by an assumed volume for each oxide, which the added thickness mostly repeats.", "note": "This is one small glass. Its step scatters from glass to glass by 0.6 to 1.2 V, depending on the layer, so only the mean of many is a prediction. A state's shares are as the DFT code divides it among the atoms, and another division would give other shares.", "zero_of_the_shifts": "The blank only adds HfO₂ to HfO₂, which should shift nothing, yet its vacuum step lies 0.26 ± 0.05 V from that of the stack with no layer, for an unknown cause. So the zero of these shifts is unsure by about that much, and those from the blank were mostly more negative than the measured ones.", "threshold_shift_of_all_cells_V": {"mean": -1.18, "standard_error": 0.075, "cells": 127, "mean_from_the_stack_with_no_layer": -0.92}, "r2SCAN": {"vacuum_step_hafnia_less_silica_eV": 0.237, "slab_gap_eV": 3.597, "highest_filled_state_shares": {"O": 0.95, "Si": 0.0, "Hf": 0.04, "Nb": 0.0, "Ba": 0.0}, "lowest_empty_state_shares": {"O": 0.3, "Si": 0.0, "Hf": 0.04, "Nb": 0.65, "Ba": 0.01}, "threshold_shift_V": -2.062, "largest_force_left_eV_per_angstrom": 0.33, "dopants": {"Ba": {"effective_coordination_number": 5.15, "oxygen_bond_angstrom": 2.692, "share_of_its_oxygens_on_Si": 0.33, "share_of_its_oxygens_on_Hf": 0.54}, "Nb": {"effective_coordination_number": 4.92, "oxygen_bond_angstrom": 1.957, "share_of_its_oxygens_on_Si": 0.17, "share_of_its_oxygens_on_Hf": 0.58}}, "Si_O_Si_bridges": 44, "oxygens_on_one_Si": 7, "O_O_bonds": 0}, "structure_from_the_learned_potentials": {"cell_angstrom": [10.5, 10.5, 30.0], "elements": "O Si O O O O O O Si Si O O O Si O O O Si O O Si O O O Si Si O Si Si Si Si O O O O O O Si Si O Si O Si O O O O O Si Si O O O Si O O O Si O O Si O Si O O Si Si O O O O O Hf O O O Hf O O O O O O O O O Hf O Hf O O O O O O O Hf O O O O O Hf O Hf O O O Hf O Hf Hf Hf O O O Hf O Hf Hf O O O Hf Hf O Hf O Hf O O Hf O O O Hf O Hf Hf Hf O Hf O O O Nb O O Ba O Ba O O O Ba Nb O O Ba O O Ba Ba", "tags": "1100001100011111010100011011000110001000100101011100010010010101011010002121112222112222121221221112211112122222121211112112212221221111121221111111111111111111111", "positions_angstrom": [[2.854, 2.829, 13.875], [0.84, 1.044, 9.453], [7.84, 9.416, 5.875], [8.157, 5.403, 7.664], [1.144, 0.239, 6.122], [3.814, 4.537, 5.862], [7.056, 9.147, 10.585], [6.613, 0.994, 9.974], [5.002, 1.686, 6.397], [2.759, 5.348, 6.825], [5.724, 2.92, 5.651], [1.455, 3.935, 12.033], [4.473, 9.926, 10.182], [3.114, 10.004, 11.128], [5.792, 6.378, 13.137], [3.344, 0.725, 12.241], [7.448, 3.324, 9.173], [8.484, 4.554, 11.74], [1.737, 1.59, 8.244], [0.222, 9.386, 13.818], [8.158, 5.497, 6.036], [0.932, 2.723, 5.924], [3.029, 6.828, 6.243], [9.066, 4.894, 10.205], [8.407, 9.178, 11.491], [9.995, 9.21, 8.927], [9.645, 8.664, 10.441], [0.366, 2.761, 11.854], [6.322, 9.556, 6.441], [4.019, 7.942, 6.859], [8.679, 4.283, 8.714], [5.271, 5.693, 10.229], [9.375, 3.233, 12.269], [1.177, 5.092, 6.724], [6.14, 9.698, 8.059], [0.122, 8.522, 5.879], [2.774, 8.624, 11.833], [4.744, 5.787, 8.721], [5.435, 4.437, 6.106], [9.903, 0.354, 8.977], [5.372, 4.38, 11.209], [5.652, 0.36, 5.78], [0.051, 3.935, 6.501], [4.169, 4.36, 12.268], [9.838, 3.474, 7.896], [5.08, 3.12, 10.225], [8.956, 8.503, 7.915], [1.788, 0.05, 10.304], [2.501, 1.263, 13.522], [6.155, 2.369, 9.287], [4.578, 7.365, 8.295], [5.369, 8.294, 6.027], [9.338, 4.465, 5.548], [9.982, 0.242, 13.451], [8.583, 6.984, 5.636], [2.973, 9.179, 6.768], [0.374, 2.296, 10.34], [1.333, 9.26, 6.725], [5.412, 1.902, 7.942], [2.368, 5.592, 13.79], [9.041, 8.372, 6.293], [9.512, 1.106, 14.701], [1.845, 1.586, 6.624], [8.991, 0.088, 12.133], [5.596, 4.886, 7.668], [2.744, 4.25, 13.038], [6.018, 10.018, 9.668], [3.397, 1.702, 6.214], [2.528, 0.348, 14.788], [3.217, 5.222, 8.407], [0.969, 8.95, 8.282], [6.674, 5.241, 5.407], [6.528, 7.757, 24.167], [1.775, 7.767, 18.813], [10.484, 6.019, 24.54], [9.419, 6.02, 20.955], [5.53, 8.011, 17.164], [9.41, 2.489, 20.783], [2.426, 9.515, 24.587], [5.231, 9.506, 24.536], [2.744, 4.26, 22.763], [0.025, 4.271, 22.577], [4.17, 9.448, 20.9], [6.772, 7.356, 18.739], [2.426, 6.009, 24.581], [8.0, 0.761, 22.776], [6.526, 0.758, 24.163], [7.672, 9.511, 24.593], [8.072, 2.646, 19.028], [0.031, 0.762, 22.58], [9.47, 4.368, 18.876], [10.476, 2.522, 24.531], [2.75, 0.76, 22.772], [1.787, 4.238, 18.862], [5.281, 7.752, 22.578], [8.003, 7.765, 22.782], [2.867, 6.011, 19.299], [3.441, 2.535, 17.313], [9.574, 0.542, 18.723], [5.274, 4.257, 22.57], [2.42, 2.514, 24.582], [9.36, 7.756, 18.947], [5.652, 0.804, 20.512], [9.426, 9.524, 20.908], [3.08, 9.49, 19.151], [0.033, 7.776, 22.587], [4.311, 0.789, 19.062], [7.997, 4.266, 22.77], [3.864, 6.009, 23.054], [7.667, 2.511, 24.582], [9.115, 6.015, 23.066], [1.277, 4.263, 24.16], [5.596, 7.692, 20.53], [5.28, 0.753, 22.575], [1.465, 9.53, 20.568], [5.229, 6.002, 24.532], [8.179, 5.995, 19.385], [6.675, 2.606, 20.667], [0.303, 7.83, 20.415], [0.323, 4.19, 20.406], [5.225, 2.51, 24.529], [7.728, 2.661, 17.051], [4.29, 7.647, 19.005], [1.282, 7.765, 24.17], [1.277, 0.764, 24.165], [4.113, 6.023, 20.95], [3.866, 9.51, 23.059], [7.672, 6.008, 24.591], [9.11, 2.515, 23.057], [4.252, 4.42, 18.946], [10.482, 9.523, 24.551], [3.861, 2.511, 23.052], [6.925, 4.405, 18.9], [6.689, 9.42, 20.502], [7.145, 9.411, 17.292], [8.113, 9.546, 19.014], [7.032, 0.873, 19.005], [6.522, 4.259, 24.158], [0.287, 0.715, 20.363], [9.119, 9.515, 23.071], [2.751, 7.762, 22.775], [5.543, 4.291, 20.484], [4.119, 2.582, 20.822], [6.734, 6.002, 20.874], [4.502, 6.521, 16.445], [7.227, 6.926, 14.008], [0.808, 1.445, 12.845], [1.424, 2.448, 20.527], [0.633, 10.317, 16.448], [6.274, 8.172, 15.094], [3.809, 7.797, 14.123], [1.837, 0.749, 18.73], [4.054, 9.368, 17.196], [8.252, 8.181, 12.73], [0.556, 7.219, 12.376], [2.96, 2.497, 19.05], [8.807, 5.669, 12.832], [7.583, 5.655, 15.334], [5.385, 4.342, 16.55], [6.892, 4.192, 11.768], [1.396, 6.014, 20.665], [9.264, 3.661, 15.44], [5.637, 0.867, 16.688]]}, "structure_after_r2SCAN": {"cell_angstrom": [10.5, 10.5, 30.0], "elements": "O Si O O O O O O Si Si O O O Si O O O Si O O Si O O O Si Si O Si Si Si Si O O O O O O Si Si O Si O Si O O O O O Si Si O O O Si O O O Si O O Si O Si O O Si Si O O O O O Hf O O O Hf O O O O O O O O O Hf O Hf O O O O O O O Hf O O O O O Hf O Hf O O O Hf O Hf Hf Hf O O O Hf O Hf Hf O O O Hf Hf O Hf O Hf O O Hf O O O Hf O Hf Hf Hf O Hf O O O Nb O O Ba O Ba O O O Ba Nb O O Ba O O Ba Ba", "tags": "1100001100011111010100011011000110001000100101011100010010010101011010002121112222112222121221221112211112122222121211112112212221221111121221111111111111111111111", "positions_angstrom": [[2.828, 2.859, 13.833], [0.848, 1.037, 9.458], [7.84, 9.416, 5.875], [8.157, 5.403, 7.664], [1.144, 0.239, 6.122], [3.814, 4.537, 5.862], [7.098, 9.16, 10.544], [6.635, 1.003, 9.966], [5.002, 1.686, 6.397], [2.759, 5.348, 6.825], [5.724, 2.92, 5.651], [1.488, 3.988, 11.997], [4.493, 9.953, 10.156], [3.153, 10.052, 11.121], [6.058, 6.078, 13.653], [3.372, 0.844, 12.135], [7.448, 3.324, 9.173], [8.524, 4.572, 11.723], [1.737, 1.59, 8.244], [0.256, 9.442, 13.679], [8.158, 5.497, 6.036], [0.932, 2.723, 5.924], [3.029, 6.828, 6.243], [9.07, 4.922, 10.18], [8.467, 9.228, 11.42], [9.995, 9.21, 8.927], [9.698, 8.658, 10.418], [0.403, 2.804, 11.82], [6.322, 9.556, 6.441], [4.019, 7.942, 6.859], [8.679, 4.283, 8.714], [5.279, 5.697, 10.225], [9.407, 3.257, 12.208], [1.177, 5.092, 6.724], [6.14, 9.698, 8.059], [0.122, 8.522, 5.879], [2.877, 8.691, 11.88], [4.744, 5.787, 8.721], [5.435, 4.437, 6.106], [9.903, 0.354, 8.977], [5.394, 4.384, 11.207], [5.652, 0.36, 5.78], [0.051, 3.935, 6.501], [4.201, 4.43, 12.276], [9.838, 3.474, 7.896], [5.09, 3.12, 10.236], [8.956, 8.503, 7.915], [1.794, 0.022, 10.291], [2.528, 1.297, 13.449], [6.157, 2.37, 9.288], [4.578, 7.365, 8.295], [5.369, 8.294, 6.027], [9.338, 4.465, 5.548], [9.996, 0.3, 13.374], [8.583, 6.984, 5.636], [2.973, 9.179, 6.768], [0.418, 2.318, 10.312], [1.333, 9.26, 6.725], [5.412, 1.902, 7.942], [2.362, 5.621, 13.812], [9.041, 8.372, 6.293], [9.449, 1.141, 14.592], [1.845, 1.586, 6.624], [9.009, 0.149, 12.036], [5.596, 4.886, 7.668], [2.766, 4.294, 13.037], [6.036, 10.031, 9.659], [3.397, 1.702, 6.214], [2.58, 0.291, 14.628], [3.217, 5.222, 8.407], [0.969, 8.95, 8.282], [6.674, 5.241, 5.407], [7.326, 8.292, 23.642], [2.509, 8.385, 18.125], [11.282, 6.553, 24.016], [10.232, 6.526, 20.389], [6.195, 8.472, 16.816], [10.2, 3.037, 20.271], [3.224, 10.049, 24.063], [6.029, 10.041, 24.012], [3.543, 4.794, 22.239], [0.824, 4.805, 22.052], [4.902, 10.137, 20.383], [7.496, 7.838, 18.326], [3.225, 6.544, 24.057], [8.799, 1.295, 22.252], [7.325, 1.292, 23.639], [8.471, 10.046, 24.069], [8.815, 3.069, 18.628], [0.83, 1.296, 22.056], [10.229, 4.858, 18.29], [11.275, 3.057, 24.006], [3.549, 1.294, 22.248], [2.518, 4.859, 18.25], [6.08, 8.286, 22.054], [8.802, 8.299, 22.258], [3.733, 6.57, 18.572], [3.939, 3.094, 16.694], [10.205, 1.144, 18.282], [6.072, 4.791, 22.046], [3.219, 3.048, 24.058], [10.119, 8.298, 18.4], [6.287, 1.338, 19.979], [10.181, 10.051, 20.369], [3.805, 10.117, 18.61], [0.832, 8.31, 22.063], [4.991, 1.416, 18.455], [8.796, 4.8, 22.246], [4.663, 6.543, 22.529], [8.466, 3.046, 24.058], [9.914, 6.549, 22.542], [2.075, 4.798, 23.636], [6.375, 8.168, 20.07], [6.078, 1.288, 22.051], [2.217, 10.042, 20.051], [6.028, 6.537, 24.008], [8.92, 6.476, 18.872], [7.457, 3.074, 20.188], [1.105, 8.343, 19.857], [1.128, 4.802, 19.82], [6.024, 3.044, 24.005], [8.46, 3.156, 16.613], [5.027, 8.337, 18.623], [2.081, 8.299, 23.646], [2.076, 1.298, 23.64], [4.926, 6.514, 20.343], [4.665, 10.045, 22.534], [8.471, 6.542, 24.067], [9.909, 3.049, 22.532], [4.977, 4.745, 18.471], [11.281, 10.057, 24.027], [4.659, 3.045, 22.528], [7.675, 4.888, 18.432], [7.415, 9.94, 20.079], [7.992, 9.727, 16.823], [8.809, 10.062, 18.664], [7.685, 1.33, 18.456], [7.321, 4.793, 23.634], [1.062, 1.272, 19.846], [9.918, 10.049, 22.546], [3.55, 8.297, 22.251], [6.308, 4.767, 19.997], [4.915, 3.05, 20.364], [7.547, 6.489, 20.409], [4.872, 6.882, 16.551], [7.546, 7.009, 13.986], [0.834, 1.49, 12.8], [2.202, 3.032, 19.91], [0.823, 10.134, 16.321], [6.555, 8.481, 14.739], [3.987, 7.96, 14.27], [2.473, 1.229, 18.205], [4.88, 9.895, 16.672], [8.389, 8.186, 12.605], [0.697, 7.292, 12.32], [3.688, 3.04, 18.46], [8.884, 5.679, 12.809], [8.283, 6.282, 15.502], [6.033, 4.669, 16.157], [6.924, 4.236, 11.744], [2.22, 6.614, 20.012], [10.221, 4.2, 15.483], [6.957, 1.184, 15.852]]}, "run_times": ["melt and quench of 2 cells with the learned potential PET-MAD, 64 runs (163 atoms): 2,901 to 10,385 s each on 4 vCPUs (AMD EPYC, Intel Xeon).", "r²SCAN relaxation, 127 runs (163 atoms): 127 to 1,508 s each on 16 vCPUs (AMD EPYC, Intel Xeon).", "HSE06 single point, 4 runs (163 atoms): 476 to 915 s each on 16 vCPUs (AMD EPYC, Intel Xeon)."]}